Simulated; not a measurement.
{"formula": "TiB2", "space_group": "P6/mmm", "property": "the elastic constants, and the bulk, shear and Young's moduli", "method": {"name": "small strains, starting from the crystal as relaxed in r²SCAN+rVV10", "program": "our DFT code", "run_in": "r²SCAN+rVV10", "as_run": ["Our DFT code strained the relaxed crystal, in r²SCAN+rVV10."], "in_general": "The cell is strained slightly along each independent direction, its atoms are relaxed, and the elastic constants are read from the stresses, in the ground state's own method and magnetic order. The moduli are Hill's means for a dense polycrystal at 0 K. They say how a perfect crystal gives at first, and nothing of when it yields or breaks. Our DFT code, VASP or ABINIT gives the forces and stresses, and our own scripts fit the constants to them. Outside our DFT code they also relax the atoms, and they correct VASP's stress for its cutoff."}, "notes": ["Our DFT code strained the relaxed crystal, in r²SCAN+rVV10."], "values": {"bulk_modulus_in_GPa": 264, "shear_modulus_in_GPa": 269, "Young's_modulus_in_GPa": 603}, "structure": {"cell": {"a": 3.023, "c": 3.215}, "sites": [["Ti", "1a", 0, 0, 0], ["B", "2d", "1/3", "2/3", 0.5]], "relaxed_in": "r²SCAN+rVV10", "starting_structure": "a measured one from the Crystallography Open Database"}, "notes_on_the_results": {"notes": ["Elastic constants in GPa (atoms relaxed under strains of about 2%, x along a and y in the plane of a and b): C₁₁ = 682, C₁₂ = 67.1, C₁₃ = 108, C₃₃ = 468, C₄₄ = 270.", "A polycrystal, by Hill's mean: bulk modulus 264 GPa, shear modulus 269 GPa, Young's modulus 603 GPa, Poisson's ratio 0.12."]}, "run_times": {"this_calculation": ["Our DFT code, r²SCAN+rVV10 relaxation in a fixed cell for the elastic constants, 4 runs (3 atoms, 13,248 k-points): from 5 s (1 step) to 31 s (3 steps) on 16 vCPUs (AMD EPYC), summing to 58 s."]}}